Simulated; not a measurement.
{"formula": "BaCu2HfS4", "space_group": "I222", "property": "Pockels effect", "method": {"name": "r²SCAN perturbation theory for χ⁽²⁾, the Raman tensors, the Born charges and the vibrations at Γ, in a clamped cell at 0 K and at low optical frequency", "program": "The DFT code, with our own scripts for combining those by Veithen, Gonze and Ghosez's formula", "known_error": "The error of these figures isn't known, since our tests against measurement counted no such run."}, "notes": ["Copper's filled 3d levels lie too high in r²SCAN, which often makes the gap far too narrow, so the electrons' response may be several times too large.", "The values leave out spin–orbit coupling.", "The remaining notes are on the crystal's structure and ground state.", "r²SCAN puts Cu's and Ag's filled d levels too high, so such a compound's gap is typically 0.6 to 1.1 eV too narrow, and can close."], "caution": "Some of these results are doubtful; see the notes after them.", "structure": {"cell": {"a": 6.151, "b": 7.516, "c": 8.329}, "sites": [["Ba", "2a", 0, 0, 0], ["Cu", "4j", 0, 0.5, 0.1496], ["Hf", "2c", 0, 0, 0.5], ["S", "8k", 0.2227, 0.1786, 0.326]], "relaxed_in": "r²SCAN", "starting_structure": "a calculated one from the Alexandria database"}, "values": {"largest_r_pm_per_V": null, "largest_n3r_pm_per_V": null, "largest_n3r_over_the_permittivity_along_the_field_pm_per_V": null}, "ground_state": {"method": "r²SCAN", "program": "dft", "energy_above_hull_meV_per_atom": 83, "magnetic_order": "none"}, "notes_on_the_results": {"notes": ["This run failed a check, so its figures are only in these notes, as calculated, and aren't given as values. The polar vibrations' springs are so weak, above all that of the one at 29 cm⁻¹, that an error of 0.06 eV/Å² in the force constants could change the result by more than a quarter. That vibration's kinetic energy is 91% Cu.", "The electrons' response keeps r²SCAN's own gap, which is about 1.7 eV on its k-mesh, though a mesh can miss the band edges. The cell is clamped, as above its acoustic resonances, so the part that a piezoelectric strain adds is left out.", "r in pm/V, with its electrons' and its ions' parts in brackets, and x, y and z along a, b and c: r₄₁ = +20.2 (+1.01, +19.2), r₅₂ = +6.01 (+0.90, +5.11), r₆₃ = +2.04 (+0.94, +1.10), and symmetry gives the rest.", "The largest coefficient for any polarisation of the light and direction of the field is 20.2 pm/V, for light polarised at θ = 45° from z and φ = 90° from x, and a field along a. The clamped permittivity along that field is 13.1.", "Of that coefficient, taken as positive, the electrons give +1.01 pm/V and the ions +19.2. The ions' largest part comes from the vibration at 29 cm⁻¹ (+18.1 pm/V, with its kinetic energy 91% on Cu). An assumed error of 0.06 eV/Å² in the force constants could change the largest r by about 6.05 pm/V.", "The electrons' refractive index n at low frequency is 2.497 for light polarised along a, 2.366 along b and 2.416 along c. A field E changes the refractive index n by −n³rE/2.", "The product n³r reaches 276 pm/V, for about the same light and field as r.", "The ratio of n³r to the clamped permittivity along the field reaches 21.1 pm/V, for about the same light and field as r."]}, "run_times": {"this_property": ["r²SCAN DFPT Raman tensors and χ⁽²⁾ with their ground state (8 atoms, 4×4×4 k-mesh, 5×5×5 k-mesh for the density and further k-points of its own for the field's response): 2.4 min on 16 vCPUs (Intel Xeon).", "r²SCAN DFPT Γ-point phonons, permittivity and Born charges with their ground state (8 atoms, 96 k-points, further k-points of its own for the field's response): 28 s on 16 vCPUs (AMD EPYC).", "r²SCAN DFPT Γ-point phonons with their ground state (8 atoms, 320 k-points): 69 s on 16 vCPUs (Intel Xeon).", "Together these used 65 vCPU-minutes."]}}